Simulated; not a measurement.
{"formula": "Sr2EuCu2GaO7", "space_group": "Ima2", "property": "Mössbauer parameters", "of": {"nucleus": "151Eu"}, "method": {"name": "r²SCAN", "program": "dft", "known_error": "In our tests its isomer shifts missed 26 measured ones by 1.3 mm/s on average, of a range of 14."}, "notes": ["The parameters are for atoms at rest. Velocities are for the γ ray of 21.54 keV. They are calculated without the U, on the structure and in the magnetic order that r²SCAN+U gave. The coupling is eQVzz, for the ground level's tabulated quadrupole moment Q of +903 mb (Stone, IAEA, INDC(NDS)-0833, 2021).", "The isomer shift is against EuF₃, from the density at the nucleus by a straight line that is fitted to the measured shifts of 26 sites. It spreads the shifts of Eu(II) about half as widely again as they are measured. For Eu(III) it has held only in oxides and a fluoride. Beside Cl and Br, r²SCAN left that ion partly divalent, and its shift 4 mm/s too low. We haven't compared this nucleus's calculated couplings with measured ones.", "Spin–orbit coupling is left out, which can move the gradients at and beside Eu. In our tests it moved some heavy elements' by next to nothing, and Bi's in Bi₂Se₃ by over half.", "The gradients are those of the magnetic state, whose order, uneven filling of the orbitals or slight distortion can give a site a gradient or an asymmetry that the structure's symmetry forbids.", "The remaining notes are on the crystal's structure and ground state.", "r²SCAN puts Eu's filled 4f levels too high, which narrows the gap of a compound of divalent Eu or closes it, and its volume can be 5% too small. It also binds trivalent Eu too weakly, by about 0.6 eV for each Eu atom beyond its usual error, in our test against measurement.", "Beside the open 4f shell of trivalent Ce, Eu or Yb, the gap in r²SCAN+U usually opens at the 4f levels, and was 4 to 8 times too narrow in our tests on five oxides.", "r²SCAN+U can choose the wrong magnetic order, or give one to a crystal that really has none."], "caution": "The crystal's structure or ground state is in some doubt; see the notes after the results.", "values": {"sites": {"Eu": {"isomer_shift_mm_per_s": 0.3, "quadrupole_coupling_mm_per_s": null}}}, "structure": {"cell": {"a": 22.903, "b": 5.513, "c": 5.41}, "sites": [["Sr", "8c", 0.1514, 0.0163, 0], ["Eu", "4a", 0, 0, 0.0032], ["Cu", "8c", 0.0746, 0.5009, 0.0035], ["Ga", "4b", 0.25, 0.5702, 0.9628], ["O", "4b", 0.25, 0.6216, 0.6159], ["O", "8c", 0.064, 0.2483, 0.2522], ["O", "8c", 0.0668, 0.7504, 0.7541], ["O", "8c", 0.1767, 0.0453, 0.5272]], "relaxed_in": "r²SCAN+U (U = 3 eV on Cu)", "starting_structure": "a calculated one from the Materials Project"}, "ground_state": {"method": "r²SCAN+U", "program": "dft", "energy_above_hull_meV_per_atom": 0, "magnetic_order": "ferrimagnetic", "kind_of_order_is_decided_in_this_method": false}, "notes_on_the_results": {"notes": ["At Eu the calculation gives a quadrupole coupling eQVzz of −8.96 mm/s, from Vzz = −7.13 at 42° to its shortest bond (to O) and η = 0.27, with Vzz in 10²¹ V/m².", "No quadrupole coupling is given as a value, since the f shell isn't half full, and this calculation can't be relied on for which of its orbitals are filled.", "No hyperfine field is given, since in our tests at Eu and Gd its contact part was 3 to 8 times the whole measured field.", "The remaining notes are on the crystal's structure and ground state.", "Its Eu has a moment of about 6 μB, which marks it as trivalent, or nearly so. The real trivalent ion has no moment in its ground state, since its orbital moment, which is left out here, cancels its spin. r²SCAN+U also puts its one empty majority-spin 4f level at or just above the Fermi level, which closes any real gap or makes it far too narrow.", "The magnetic order is undecided, since the lowest states are too close to rank with confidence.", "The electrons with a U may settle in several states, and this is the lowest that a search found in this cell."]}, "run_times": {"this_property": ["r²SCAN single point (26 atoms, 25 k-points, spin-polarised): 3.7 min on 4 vCPUs (AMD EPYC).", "r²SCAN single point (26 atoms, 120 k-points, spin-polarised): 4.1 min on 16 vCPUs (AMD EPYC).", "r²SCAN single point with electric field gradients (26 atoms, 120 k-points, spin-polarised): 4.4 min on 16 vCPUs (AMD EPYC).", "Together these used 2.5 vCPU-hours."]}}